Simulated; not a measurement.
{"case": "In in place of Si at the interface of NiSi(212) on Si(001)", "method": "The results below are calculated by density functional theory, and not measured. Each follows the name of its functional. The learned potential PET-MAD relaxed 270 starting structures. From its lowest, undistorted sites and displacements of the best, r²SCAN in our DFT code (PAW, 500 eV, Gaussian smearing of 0.1 eV) relaxed 32 to 0.02 eV/Å on a shifted 3×3 k-mesh, and gave the listed sites' values on 6×6. The slab has a dipole correction. Its two ends are held, at the distance that PET-MAD's relaxation or else the clean cell gave, unless r²SCAN's stress across it was over 0.3 GPa and so reset that. HSE06, also in our DFT code, ran on the whole cell at r²SCAN's structures. Its value is its difference from r²SCAN on 4×4, added to r²SCAN's. Taking that on 3×3 instead moves the energies and shifts that are given by up to 0.03 eV. For 5 of HSE06's sites our DFT code warned that a state with a gap or unpaired electrons might lie lower, which wasn't pursued. Band edges are the bulk crystal's in the same functional, placed in the cell by the potential at its atoms. For the lower density, only each region's lowest site, and any undistorted rival of a distorted one, were relaxed again by r²SCAN in a wider cell, with spin where they had it and values on 3×3. The meshes leave a change of under about 0.03 eV between the densities unresolved. A site has spin only where a moment is given. Nothing has spin–orbit coupling.", "check_against_measurements": "This method failed its check against measurements: r²SCAN missed 14 segregation and partition energies at silicides and germanides by 0.46 eV (root mean square), against 0.28 eV for guessing zero, though nearly all of those rest on one study each and about half weren't at equilibrium. Its shifts at the lowest site missed 22 measured changes in the effective barrier, mostly at unknown densities of dopant, by 0.26 eV, against 0.29 eV for guessing no change, and had the right sign for only 11 of the 15 that were 0.1 eV or more. No measurement tested the segregation energy from the semiconductor's interior, which site is lowest, the barriers themselves, or any value in HSE06 or at the lower density.", "numerical_checks": "In 24 cases at contacts, r²SCAN single points in VASP came within 0.08 eV of our DFT code's for one segregation energy each and any shift, and a finer k-mesh moved those by up to 0.04 eV. A longer search found no lower site for that energy but for a form of Se in Si that only a dense sheet can take. A slab thinner by a fifth moved four dopants' energies at one contact by up to 0.07 eV from the semiconductor's interior and 0.13 eV from the metal's.", "limits": "This is one ordered interface at 0 K, with one dopant atom in each cell. It has no steps, dislocations, vacancies, clusters or second phases, which can dominate a real sample, and nothing tests whether so much of the dopant would dissolve.", "interface": "Calculated figures here are r²SCAN's, unless another method is named. NiSi (MnP type, space group Pnma, with a = 5.11, b = 3.35 and c = 5.57 Å before straining) is laid with its (212) face on Si(001), and its [−1 0 1] direction along the semiconductor's [1 −1 0]. The semiconductor has r²SCAN's own lattice, and the contact is strained to fit it, by +2.0% along that direction and +0.2% across it, with a shear strain of 2.2%. That leaves it under a mean tension of 3.0 GPa, which a relaxed film lacks. That stress lowers a dopant's energy inside the contact by about 0.09 eV for each 5 Å³ that it adds, and does the opposite for one that shrinks the crystal. This orientation was picked because it fits a small cell, and needn't be the one in which a real film grows. The Si ends in a plane of 3 Si (a whole one has 4), with 1 bond between those atoms. The next plane has 1 Ni, and the one over it 4 Ni and 4 Si. At the interface, 1 Ni lies off the contact's own sites, and is counted with it. The bonds from the semiconductor to the contact, up to 1.2 times the sum of the covalent radii, are 10 Si–Ni of 2.25 to 2.44 Å and 2 Si–Si of 2.50 to 2.63 Å. The slab has 29 Å of the semiconductor under 17 Å of the contact. The contact's far face is held on the strained crystal's sites, and is bare. Hydrogen closes every bond of the semiconductor's far face. The learned potential PET-MAD searched over where each crystal ends and how the two lie, with single atoms of Ni and Si added or removed, and r²SCAN relaxed 10 of its lowest structures. The lowest of those was taken. Short anneals with that potential then found no lower arrangement of the same atoms. The search may have missed a lower structure, and kept only abrupt ones, so any mixing or further reaction of the two crystals is left out. The structure wasn't compared with a measured one.", "definitions": "The segregation energy is that of the cell with In on the lowest site found at the interface, less that with it on the lowest found in one side's interior, both in place of Si. It is negative where the dopant prefers the interface, which reaches from about 3.4 Å under the boundary to 3.8 Å over it. The boundary is the height at which Si, below, meets NiSi. The energies in sites count from that lowest site at the interface. Every cell is neutral and has one dopant, so in an interior too the dopants form a sheet. Its carriers can pass to the other side, 1 to 2 nm away, so that reference isn't a bulk crystal's at a set Fermi level. The shift is the doped cell's barrier for electrons less the clean cell's, from the electrostatic potential at the deep atoms of each side, so that it includes any band bending in the first 1 to 2 nm. The barrier for holes changes by as much the other way. A barrier lies between the Fermi level and a band edge of bulk Si, and is negative where the Fermi level is in that band. In was also tried in place of Ni or as an interstitial, with DFT only where the potential put that near the lowest. Sites that replace different atoms are compared at the chemical potentials that the crystals Si and NiSi set.", "warnings": ["In r²SCAN the fit leaves NiSi under a mean tension of 3.0 GPa, which can move a misfitting dopant's energy there by tenths of an eV from a relaxed film's.", "Some of these results are doubtful; see the notes after them."], "dopant_density_in_1e14_per_cm2": 1.69, "segregation_energy_eV": {"from the interior of Si": {"r2SCAN": -1.31, "HSE06": -1.46}, "from the interior of NiSi": {"r2SCAN": -0.9, "HSE06": -0.81}}, "electron_barrier_shift_eV": {"r2SCAN": -0.04, "HSE06": -0.03}, "lowest_site_at_the_interface": {"relaxed_in": "r2SCAN", "place": "the first atomic layer of Si", "sort": "in place of Si", "height_over_the_boundary_A": 0.1, "neighbours": "2 Ni at 2.48 to 2.58 Å and 1 Si at 2.53 Å", "replaces_atom": 95}, "partition_energy_eV": {"inside NiSi less inside Si": {"r2SCAN": -0.41, "HSE06": -0.64}}, "barriers_eV": {"r2SCAN": {"clean": {"for electrons": 0.57, "for holes": 0.21}, "doped": {"for electrons": 0.53, "for holes": 0.25}}, "HSE06": {"clean": {"for electrons": 0.75, "for holes": 0.4}, "doped": {"for electrons": 0.72, "for holes": 0.43}}}, "at_a_lower_density_in_r2SCAN": {"dopant_density_in_1e14_per_cm2": 0.56, "segregation_energy_eV": {"from the interior of Si": -1.36, "from the interior of NiSi": -0.83}, "electron_barrier_shift_eV": -0.02, "neighbours_at_the_interface": "2 Ni at 2.47 to 2.57 Å and 1 Si at 2.52 Å"}, "sites": [{"relaxed_in": "r2SCAN", "place": "the interior of Si", "sort": "in place of Si", "height_over_the_boundary_A": -13.6, "neighbours": "4 Si at 2.52 to 2.57 Å", "replaces_atom": 44, "counts_as_the_interface": false, "energy_eV": {"r2SCAN": 1.31, "HSE06": 1.46}, "raises_the_upper_ends_levels_against_the_lowers_by_eV": {"r2SCAN": -0.22}}, {"relaxed_in": "r2SCAN", "place": "the seventh atomic layer of Si", "sort": "in place of Si", "height_over_the_boundary_A": -8.2, "neighbours": "4 Si at 2.52 to 2.56 Å", "replaces_atom": 48, "counts_as_the_interface": false, "energy_eV": {"r2SCAN": 1.28}, "raises_the_upper_ends_levels_against_the_lowers_by_eV": {"r2SCAN": -0.19}}, {"relaxed_in": "r2SCAN", "place": "the third atomic layer of Si", "sort": "in place of Si", "height_over_the_boundary_A": -2.5, "neighbours": "4 Si at 2.53 to 2.61 Å", "replaces_atom": 79, "counts_as_the_interface": true, "energy_eV": {"r2SCAN": 0.75, "HSE06": 0.82}, "electron_barrier_shift_eV": {"r2SCAN": 0.18, "HSE06": 0.3}}, {"relaxed_in": "r2SCAN", "place": "the first atomic layer of Si", "sort": "in place of Si", "height_over_the_boundary_A": 0.1, "neighbours": "2 Ni at 2.48 to 2.58 Å and 1 Si at 2.53 Å", "replaces_atom": 95, "counts_as_the_interface": true, "energy_eV": {"r2SCAN": 0.0, "HSE06": 0.0}, "electron_barrier_shift_eV": {"r2SCAN": -0.04, "HSE06": -0.03}}, {"relaxed_in": "r2SCAN", "place": "the second atomic layer of NiSi", "sort": "in place of Si", "height_over_the_boundary_A": 0.4, "neighbours": "3 Ni at 2.40 to 2.63 Å and 1 Si at 2.77 Å", "replaces_atom": 102, "moved_off_that_site_A": 0.7, "counts_as_the_interface": true, "energy_eV": {"r2SCAN": 0.16}, "electron_barrier_shift_eV": {"r2SCAN": -0.09}}, {"relaxed_in": "r2SCAN", "place": "the second atomic layer of NiSi", "sort": "in place of Si", "height_over_the_boundary_A": 0.8, "neighbours": "6 Ni at 2.49 to 2.91 Å and 1 Si at 2.91 Å", "replaces_atom": 103, "moved_off_that_site_A": 0.5, "largest_move_of_another_atom_A": 0.6, "counts_as_the_interface": true, "energy_eV": {"r2SCAN": 0.13}, "electron_barrier_shift_eV": {"r2SCAN": -0.09}}, {"relaxed_in": "r2SCAN", "place": "the third atomic layer of NiSi", "sort": "in place of Si", "height_over_the_boundary_A": 1.9, "neighbours": "6 Ni at 2.48 to 2.94 Å", "replaces_atom": 110, "moved_off_that_site_A": 0.6, "counts_as_the_interface": true, "energy_eV": {"r2SCAN": 0.1, "HSE06": 0.04}, "electron_barrier_shift_eV": {"r2SCAN": 0.03, "HSE06": 0.05}}, {"relaxed_in": "r2SCAN", "place": "the interior of NiSi", "sort": "in place of Si", "height_over_the_boundary_A": 8.0, "neighbours": "6 Ni at 2.49 to 2.60 Å and 2 Si at 2.75 to 2.85 Å", "replaces_atom": 134, "counts_as_the_interface": false, "energy_eV": {"r2SCAN": 0.95}}, {"relaxed_in": "r2SCAN", "place": "the interior of NiSi", "sort": "in place of Si", "height_over_the_boundary_A": 10.1, "neighbours": "6 Ni at 2.49 to 2.58 Å and 2 Si at 2.80 to 2.83 Å", "replaces_atom": 141, "counts_as_the_interface": false, "energy_eV": {"r2SCAN": 0.9, "HSE06": 0.81}}], "change_in_an_electrons_potential_energy": {"about": "In r²SCAN, with the dopant on that lowest site: the median over the other atoms in slices of 4 Å, against the deep atoms of Si.", "height_over_the_boundary_A": [-29, -26, -22, -18, -14, -10, -5, -2, 2, 6, 10, 14, 16], "eV": [0.0, 0.0, 0.0, 0.0, 0.0, 0.0, -0.01, 0.02, 0.06, 0.03, 0.04, 0.04, 0.04]}, "structures": {"about": "Cartesian positions in Å, both relaxed in r²SCAN. The doped one has the lowest site at the interface, and began from PET-MAD's relaxed structure. Atoms count from 1.", "cell": [[-7.6993, 0.0, 0.0], [-3.8496, -7.6993, 0.0], [0.0, 0.0, 59.5363]], "boundary_z": 36.39, "held_atoms": [1, 2, 9, 10, 17, 18, 25, 26, 33, 34, 35, 36, 37, 38, 39, 40, 161, 164, 165, 166, 169, 170, 171, 172, 173, 174, 175, 176], "clean": ["Si -7.377 -7.694 7.873", "Si -7.724 -5.769 9.159", "Si -1.946 -1.920 10.518", "Si -5.757 -7.696 11.877", "Si -7.681 -3.847 13.237", "Si -7.682 -1.923 14.598", "Si -5.757 -5.773 15.958", "Si -5.755 -3.849 17.320", "Si -11.227 -7.695 7.873", "Si -3.875 -5.770 9.158", "Si -5.796 -1.920 10.518", "Si -9.607 -7.695 11.877", "Si -3.832 -3.847 13.237", "Si -3.833 -1.923 14.598", "Si -9.607 -5.773 15.959", "Si -9.605 -3.849 17.320", "Si -3.527 -3.844 7.874", "Si -3.876 -1.919 9.159", "Si -9.645 -5.771 10.518", "Si -9.607 -3.846 11.877", "Si -7.681 -7.697 13.238", "Si -7.682 -5.772 14.598", "Si -1.907 -1.924 15.959", "Si -5.755 -7.698 17.319", "Si -7.377 -3.844 7.873", "Si -7.725 -1.919 9.159", "Si -5.795 -5.770 10.518", "Si -5.757 -3.846 11.877", "Si -11.531 -7.697 13.238", "Si -3.833 -5.772 14.598", "Si -5.757 -1.924 15.959", "Si -9.605 -7.698 17.319", "H -5.904 -7.695 7.668", "H -7.946 -7.692 6.501", "H -9.753 -7.694 7.671", "H -4.094 -7.695 6.500", "H -4.093 -3.845 6.500", "H -2.054 -3.844 7.674", "H -5.904 -3.844 7.670", "H -7.947 -3.843 6.502", "Si -11.530 -7.699 18.680", "Si -3.829 -5.776 20.042", "Si -5.753 -1.924 21.401", "Si -9.601 -7.703 22.767", "Si -3.828 -3.851 24.120", "Si -3.823 -1.931 25.486", "Si -9.600 -5.771 26.834", "Si -9.601 -3.866 28.220", "Si -7.690 -7.689 29.552", "Si -7.680 -7.699 18.680", "Si -7.679 -5.776 20.042", "Si -1.903 -1.926 21.402", "Si -5.751 -7.702 22.764", "Si -7.676 -3.851 24.122", "Si -7.679 -1.932 25.491", "Si -5.747 -5.774 26.849", "Si -5.742 -3.851 28.215", "Si -11.513 -7.702 29.552", "Si -7.680 -3.850 18.682", "Si -7.678 -1.925 20.040", "Si -5.753 -5.776 21.403", "Si -5.752 -3.849 22.760", "Si -11.527 -7.705 24.128", "Si -3.828 -5.774 25.480", "Si -5.748 -1.931 26.844", "Si -9.601 -7.695 28.184", "Si -3.824 -3.864 29.592", "Si -3.830 -3.850 18.681", "Si -3.828 -1.925 20.041", "Si -9.603 -5.778 21.404", "Si -9.601 -3.852 22.761", "Si -7.674 -7.702 24.127", "Si -7.671 -5.774 25.483", "Si -1.904 -1.935 26.858", "Si -5.752 -7.701 28.208", "Si -7.667 -3.858 29.573", "Si -7.673 -5.781 30.939", "Si -1.893 -1.842 32.259", "Si -1.921 -0.033 33.807", "Si -7.725 -3.847 34.862", "Si -7.108 -1.966 36.238", "Si -3.838 -5.808 30.947", "Si -5.738 -1.946 32.276", "Si -5.728 -0.011 33.618", "Si -3.830 -3.608 34.994", "Si -3.823 -1.906 30.912", "Si -9.602 -5.762 32.290", "Si -1.951 -3.760 33.565", "Si -3.908 -0.290 35.123", "Si -8.212 -5.750 36.138", "Si -7.661 -1.921 30.914", "Si -5.762 -5.854 32.329", "Si -5.729 -3.911 33.626", "Si -11.432 -7.674 35.041", "Si -10.569 -6.046 36.576", "Ni -6.897 -5.367 38.033", "Ni -3.077 -3.878 37.142", "Ni -7.942 -7.591 37.491", "Ni -8.204 -1.398 38.311", "Si -5.873 -1.203 38.273", "Si -8.507 -3.631 37.724", "Si -5.280 -4.060 37.338", "Si -2.670 -1.709 37.620", "Ni -2.820 -0.669 39.616", "Ni -10.648 -6.893 38.771", "Ni -4.331 -2.768 39.102", "Ni -8.155 -4.220 39.983", "Si -5.847 -4.345 39.821", "Si -8.397 -6.486 39.433", "Si -5.206 -6.786 38.836", "Si -2.708 -4.663 39.238", "Ni -2.733 -3.526 41.203", "Ni -6.566 -2.107 40.350", "Ni -4.191 -5.724 40.759", "Ni -8.012 -7.115 41.625", "Si -5.729 -7.259 41.431", "Si -4.363 -1.663 41.088", "Si -1.151 -1.999 40.525", "Si -10.225 -7.557 40.921", "Ni -6.477 -4.987 41.985", "Ni -7.895 -0.906 42.393", "Si -8.768 -4.878 42.161", "Si -6.260 -2.751 42.542", "Ni -4.678 -2.037 36.473", "Ni -10.320 -6.427 42.876", "Ni -4.034 -2.349 43.256", "Si -1.755 -2.447 43.057", "Si -4.245 -4.582 42.702", "Ni -6.358 -1.612 44.496", "Ni -2.521 -0.196 43.626", "Ni -7.794 -3.798 44.019", "Ni -3.928 -5.229 44.879", "Si -9.342 -5.340 44.708", "Si -4.144 -7.473 44.362", "Si -4.798 -0.085 43.807", "Si -6.154 -5.657 44.156", "Ni -6.238 -4.529 46.114", "Ni -2.401 -3.083 45.249", "Ni -7.674 -6.712 45.652", "Ni -7.664 -0.444 46.541", "Si -5.388 -0.549 46.372", "Si -7.871 -2.681 45.988", "Si -4.686 -2.970 45.441", "Si -2.190 -0.852 45.811", "Ni -6.103 -7.425 47.774", "Ni -9.992 -5.993 46.878", "Ni -3.708 -1.890 47.295", "Ni -7.546 -3.368 48.157", "Si -5.256 -3.448 47.947", "Si -7.769 -5.586 47.597", "Si -4.566 -5.883 47.070", "Si -2.070 -3.748 47.424", "Ni -2.148 -2.631 49.382", "Ni -6.016 -1.234 48.583", "Ni -3.585 -4.796 48.889", "Ni -7.429 -6.209 49.739", "Si -5.136 -6.325 49.672", "Si -3.794 -0.761 49.282", "Si -0.596 -1.090 48.730", "Si -9.651 -6.663 49.068", "Ni -9.743 -5.500 51.006", "Ni -5.883 -4.088 50.078", "Ni -11.156 -7.694 50.548", "Ni -3.463 -1.415 51.402", "Si -1.179 -1.526 51.226", "Si -3.678 -3.651 50.865", "Si -8.166 -3.949 50.406", "Si -5.636 -1.890 50.810", "Ni -5.782 -0.709 52.641", "Ni -5.796 -6.973 51.775", "Ni -7.215 -2.888 52.171", "Ni -3.351 -4.323 53.036", "Si -8.767 -4.435 52.861", "Si -3.566 -6.560 52.499", "Si -8.080 -6.862 51.951", "Si -5.581 -4.737 52.312"], "doped": ["Si -7.377 -7.694 7.731", "Si -7.724 -5.769 9.017", "Si -1.947 -1.926 10.376", "Si -5.762 -7.703 11.737", "Si -7.687 -3.858 13.098", "Si -7.691 -1.935 14.459", "Si -5.766 -5.790 15.820", "Si -5.768 -3.868 17.183", "Si -11.227 -7.695 7.731", "Si -3.875 -5.770 9.016", "Si -5.796 -1.926 10.377", "Si -9.611 -7.703 11.737", "Si -3.837 -3.858 13.098", "Si -3.841 -1.935 14.460", "Si -9.616 -5.790 15.821", "Si -9.618 -3.868 17.183", "Si -3.527 -3.844 7.732", "Si -3.876 -1.919 9.016", "Si -9.646 -5.776 10.376", "Si -9.611 -3.853 11.736", "Si -7.687 -7.708 13.098", "Si -7.691 -5.785 14.459", "Si -1.917 -1.941 15.822", "Si -5.768 -7.716 17.182", "Si -7.377 -3.844 7.731", "Si -7.725 -1.919 9.017", "Si -5.795 -5.776 10.377", "Si -5.761 -3.853 11.737", "Si -11.536 -7.708 13.098", "Si -3.841 -5.785 14.459", "Si -5.767 -1.941 15.822", "Si -9.618 -7.716 17.182", "H -5.904 -7.695 7.526", "H -7.946 -7.692 6.359", "H -9.753 -7.694 7.529", "H -4.094 -7.695 6.358", "H -4.093 -3.845 6.358", "H -2.054 -3.844 7.531", "H -5.904 -3.844 7.528", "H -7.947 -3.843 6.360", "Si -11.543 -7.721 18.544", "Si -3.845 -5.799 19.908", "Si -5.771 -1.954 21.266", "Si -9.623 -7.734 22.632", "Si -3.848 -3.883 23.989", "Si -3.848 -1.966 25.359", "Si -9.622 -5.816 26.699", "Si -9.627 -3.915 28.083", "Si -7.709 -7.724 29.430", "Si -7.693 -7.722 18.544", "Si -7.695 -5.800 19.908", "Si -1.920 -1.955 21.266", "Si -5.772 -7.734 22.629", "Si -7.697 -3.883 23.992", "Si -7.703 -1.965 25.363", "Si -5.774 -5.817 26.710", "Si -5.782 -3.900 28.079", "Si -11.539 -7.746 29.432", "Si -7.693 -3.874 18.545", "Si -7.695 -1.949 19.904", "Si -5.771 -5.804 21.270", "Si -5.773 -3.878 22.628", "Si -11.550 -7.739 23.995", "Si -3.851 -5.810 25.346", "Si -5.775 -1.970 26.720", "Si -9.624 -7.733 28.063", "Si -3.858 -3.930 29.439", "Si -3.844 -3.873 18.545", "Si -3.845 -1.949 19.905", "Si -9.620 -5.806 21.271", "Si -9.621 -3.880 22.629", "Si -7.696 -7.741 23.991", "Si -7.695 -5.814 25.345", "Si -1.930 -1.973 26.732", "Si -5.774 -7.735 28.080", "Si -7.703 -3.906 29.452", "Si -7.708 -5.819 30.837", "Si -1.948 -1.925 32.118", "Si -2.043 -0.116 33.651", "Si -7.699 -3.854 34.736", "Si -7.135 -2.045 36.183", "Si -3.874 -5.852 30.829", "Si -5.735 -2.005 32.112", "Si -5.777 -0.091 33.463", "Si -3.841 -3.582 34.943", "Si -3.844 -1.975 30.738", "Si -9.648 -5.805 32.189", "Si -1.973 -3.809 33.490", "Si -4.017 -0.297 35.041", "Si -7.852 -5.687 36.120", "Si -7.692 -1.968 30.793", "Si -5.791 -5.891 32.228", "Si -5.702 -3.926 33.510", "Si -11.539 -7.937 34.780", "In -10.783 -6.154 36.415", "Ni -6.827 -5.376 38.070", "Ni -3.064 -3.783 37.130", "Ni -8.104 -7.510 37.410", "Ni -8.222 -1.394 38.266", "Si -5.906 -1.216 38.219", "Si -8.525 -3.665 37.674", "Si -5.259 -4.050 37.326", "Si -2.730 -1.622 37.588", "Ni -2.830 -0.592 39.570", "Ni -10.610 -6.929 38.873", "Ni -4.335 -2.727 39.091", "Ni -8.155 -4.169 39.943", "Si -5.829 -4.303 39.840", "Si -8.382 -6.445 39.438", "Si -5.146 -6.751 38.882", "Si -2.722 -4.642 39.215", "Ni -2.725 -3.510 41.200", "Ni -6.572 -2.050 40.324", "Ni -4.165 -5.691 40.791", "Ni -7.988 -7.090 41.636", "Si -5.715 -7.233 41.430", "Si -4.342 -1.631 41.066", "Si -1.170 -1.960 40.496", "Si -10.188 -7.538 40.976", "Ni -6.465 -4.961 41.990", "Ni -7.894 -0.888 42.390", "Si -8.754 -4.852 42.142", "Si -6.256 -2.719 42.518", "Ni -4.723 -2.026 36.413", "Ni -10.313 -6.392 42.892", "Ni -4.032 -2.319 43.241", "Si -1.755 -2.427 43.046", "Si -4.239 -4.550 42.721", "Ni -6.349 -1.597 44.491", "Ni -2.511 -0.178 43.631", "Ni -7.783 -3.772 44.002", "Ni -3.919 -5.217 44.889", "Si -9.328 -5.313 44.714", "Si -4.135 -7.461 44.363", "Si -4.790 -0.061 43.811", "Si -6.147 -5.640 44.158", "Ni -6.230 -4.514 46.112", "Ni -2.399 -3.065 45.243", "Ni -7.665 -6.696 45.654", "Ni -7.656 -0.434 46.541", "Si -5.380 -0.537 46.370", "Si -7.862 -2.669 45.981", "Si -4.679 -2.957 45.434", "Si -2.184 -0.839 45.812", "Ni -6.099 -7.417 47.774", "Ni -9.982 -5.983 46.882", "Ni -3.704 -1.883 47.295", "Ni -7.542 -3.357 48.151", "Si -5.251 -3.438 47.949", "Si -7.759 -5.575 47.600", "Si -4.561 -5.875 47.072", "Si -2.067 -3.737 47.418", "Ni -2.145 -2.627 49.381", "Ni -6.012 -1.225 48.577", "Ni -3.582 -4.790 48.888", "Ni -7.425 -6.205 49.742", "Si -5.132 -6.320 49.673", "Si -3.790 -0.756 49.282", "Si -0.593 -1.084 48.730", "Si -9.646 -6.658 49.069", "Ni -9.743 -5.500 51.006", "Ni -5.884 -4.085 50.079", "Ni -11.153 -7.693 50.548", "Ni -3.463 -1.415 51.402", "Si -1.179 -1.526 51.226", "Si -3.678 -3.651 50.865", "Si -8.166 -3.947 50.403", "Si -5.638 -1.886 50.807", "Ni -5.782 -0.709 52.641", "Ni -5.796 -6.973 51.775", "Ni -7.215 -2.888 52.171", "Ni -3.351 -4.323 53.036", "Si -8.767 -4.435 52.861", "Si -3.566 -6.560 52.499", "Si -8.080 -6.862 51.951", "Si -5.581 -4.737 52.312"]}, "notes_on_the_results": {"warnings": ["On some of the other sites r²SCAN's Fermi level reaches a band edge, which limits their shifts."]}, "run_times": ["r²SCAN relaxation in our DFT code, 36 runs (176 to 177 atoms): 189 to 650 s each on 16 vCPUs (AMD EPYC, Intel Xeon).", "search of the dopant's sites with the learned potential PET-MAD (176 atoms): 863 s on 16 vCPUs (AMD EPYC).", "r²SCAN single point in our DFT code, 27 runs (2 to 176 atoms): 3 to 799 s each on 16 vCPUs (AMD EPYC).", "run in our DFT code that needed a larger machine, 2 runs (176 atoms): 637 to 642 s each on 16 vCPUs (AMD EPYC).", "r²SCAN relaxation in our DFT code, 2 runs (176 atoms): 316 to 329 s each on 32 vCPUs (AMD EPYC).", "r²SCAN single point in our DFT code, 2 runs (176 atoms): 508 to 522 s each on 32 vCPUs (AMD EPYC).", "HSE06 single point in our DFT code, 6 runs (176 atoms): 488 to 1,401 s each on 60 vCPUs (AMD EPYC, Intel Xeon).", "HSE06 single point in our DFT code, 6 runs (176 atoms): 470 to 520 s each on 32 vCPUs (AMD EPYC).", "run in our DFT code that needed a larger machine, 4 runs (528 atoms): 556 to 1,078 s each on 32 vCPUs (AMD EPYC).", "r²SCAN relaxation in our DFT code, 4 runs (528 atoms): 536 to 1,404 s each on 60 vCPUs (AMD EPYC, Intel Xeon).", "r²SCAN single point in our DFT code, 4 runs (528 atoms): 433 to 1,287 s each on 60 vCPUs (Intel Xeon).", "r²SCAN band edges of a bulk crystal in our DFT code, 2 runs (2 atoms): 5 s each on 16 vCPUs (AMD EPYC).", "HSE06 band edges of a bulk crystal in our DFT code (2 atoms): 7 s on 16 vCPUs (AMD EPYC)."]}